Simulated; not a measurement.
{"formula": "Sc2Se3", "space_group": "C2/m", "property": "infrared spectrum", "method": {"name": "r²SCAN, from the harmonic vibrations at Γ and the Born charges", "program": "dft", "known_error": "In our tests of r²SCAN on 200 measured infrared and Raman lines of 41 crystals, half of the frequencies were within 1.6% and nine in ten within 7%, soft ones worst, but no intensity was compared with a measurement."}, "notes": ["By symmetry, the optical modes are 6Ag + 6Bg, seen in Raman spectra alone; and 6Au + 9Bu, seen in infrared spectra alone.", "Only a few kinds of bond are examined in naming a mode's motion, so it may also stretch others.", "The lines are at their harmonic, transverse frequencies. Stability away from Γ wasn't calculated. Intensities are areas, averaged over directions and for a mole of the formula as it's written. A relative one has the largest as 100, and is null where symmetry forbids the line. Brackets give the direction of the field that is absorbed. Only the main shares of the kinetic energy are given."], "caution": "Some of these results are doubtful; see the notes after them.", "values": {"infrared_active_lines": 15, "strongest_line_cm-1": 186, "its_intensity_km_per_mol": 843, "total_intensity_km_per_mol": 3102, "highest_polar_longitudinal_frequency_cm-1": 312, "lines": [{"frequency_cm-1": 98, "symmetry": "Bu (⊥ b)", "relative_intensity": 4, "raman_active": false, "kinetic_energy": "Se 68%, Sc 32%"}, {"frequency_cm-1": 104, "symmetry": "Bg", "relative_intensity": null, "raman_active": true, "kinetic_energy": "Se 71%, Sc 29%"}, {"frequency_cm-1": 115, "symmetry": "Au (∥ b)", "relative_intensity": 2, "raman_active": false, "kinetic_energy": "Se 69%, Sc 31%"}, {"frequency_cm-1": 117, "symmetry": "Bg", "relative_intensity": null, "raman_active": true, "kinetic_energy": "Se 89%"}, {"frequency_cm-1": 120, "symmetry": "Bu (⊥ b)", "relative_intensity": 7, "raman_active": false, "kinetic_energy": "Se 56%, Sc 44%"}, {"frequency_cm-1": 125, "symmetry": "Ag", "relative_intensity": null, "raman_active": true, "kinetic_energy": "Se 91%"}, {"frequency_cm-1": 133, "symmetry": "Bg", "relative_intensity": null, "raman_active": true, "kinetic_energy": "Se 100%"}, {"frequency_cm-1": 137, "symmetry": "Au (∥ b)", "relative_intensity": 3, "raman_active": false, "kinetic_energy": "Se 97%"}, {"frequency_cm-1": 144, "symmetry": "Ag", "relative_intensity": null, "raman_active": true, "kinetic_energy": "Se 98%"}, {"frequency_cm-1": 144, "symmetry": "Bu (⊥ b)", "relative_intensity": 25, "raman_active": false, "kinetic_energy": "Se 64%, Sc 36%"}, {"frequency_cm-1": 153, "symmetry": "Bg", "relative_intensity": null, "raman_active": true, "kinetic_energy": "Se 94%"}, {"frequency_cm-1": 153, "symmetry": "Au (∥ b)", "relative_intensity": 1, "raman_active": false, "kinetic_energy": "Se 70%, Sc 30%"}, {"frequency_cm-1": 159, "symmetry": "Bu (⊥ b)", "relative_intensity": 25, "raman_active": false, "kinetic_energy": "Sc 78%, Se 22%", "motion": "stretches Sc–Se"}, {"frequency_cm-1": 160, "symmetry": "Ag", "relative_intensity": null, "raman_active": true, "kinetic_energy": "Se 96%"}, {"frequency_cm-1": 169, "symmetry": "Bu (⊥ b)", "relative_intensity": 80, "raman_active": false, "kinetic_energy": "Sc 55%, Se 45%", "motion": "stretches Sc–Se"}, {"frequency_cm-1": 178, "symmetry": "Ag", "relative_intensity": null, "raman_active": true, "kinetic_energy": "Se 100%"}, {"frequency_cm-1": 186, "symmetry": "Au (∥ b)", "relative_intensity": 100, "raman_active": false, "kinetic_energy": "Sc 76%, Se 24%", "motion": "stretches Sc–Se"}, {"frequency_cm-1": 191, "symmetry": "Bg", "relative_intensity": null, "raman_active": true, "kinetic_energy": "Sc 67%, Se 33%", "motion": "stretches Sc–Se"}, {"frequency_cm-1": 192, "symmetry": "Bu (⊥ b)", "relative_intensity": 49, "raman_active": false, "kinetic_energy": "Se 56%, Sc 44%", "motion": "stretches Sc–Se"}, {"frequency_cm-1": 196, "symmetry": "Au (∥ b)", "relative_intensity": 13, "raman_active": false, "kinetic_energy": "Se 55%, Sc 45%", "motion": "stretches Sc–Se"}, {"frequency_cm-1": 202, "symmetry": "Ag", "relative_intensity": null, "raman_active": true, "kinetic_energy": "Se 97%"}, {"frequency_cm-1": 206, "symmetry": "Bu (⊥ b)", "relative_intensity": 39, "raman_active": false, "kinetic_energy": "Sc 78%, Se 22%", "motion": "stretches Sc–Se"}, {"frequency_cm-1": 233, "symmetry": "Ag", "relative_intensity": null, "raman_active": true, "kinetic_energy": "Sc 82%, Se 18%", "motion": "stretches Sc–Se"}, {"frequency_cm-1": 254, "symmetry": "Bg", "relative_intensity": null, "raman_active": true, "kinetic_energy": "Sc 87%", "motion": "stretches Sc–Se"}, {"frequency_cm-1": 254, "symmetry": "Bu (⊥ b)", "relative_intensity": 10, "raman_active": false, "kinetic_energy": "Sc 88%", "motion": "stretches Sc–Se"}, {"frequency_cm-1": 266, "symmetry": "Au (∥ b)", "relative_intensity": 6, "raman_active": false, "kinetic_energy": "Sc 88%", "motion": "stretches Sc–Se"}, {"frequency_cm-1": 304, "symmetry": "Bu (⊥ b)", "relative_intensity": 4, "raman_active": false, "kinetic_energy": "Sc 89%", "motion": "stretches Sc–Se"}]}, "structure": {"cell": {"a": 6.67, "b": 11.542, "c": 6.666, "beta": 109.55}, "sites": [["Sc", "2a", 0, 0, 0], ["Sc", "2d", 0, 0.5, 0.5], ["Sc", "4g", 0, 0.3339, 0], ["Se", "4i", 0.2565, 0, 0.7514], ["Se", "8j", 0.2487, 0.3362, 0.7553]], "relaxed_in": "r²SCAN", "starting_structure": "a calculated one from the Alexandria database"}, "ground_state": {"method": "r²SCAN", "program": "dft", "energy_above_hull_meV_per_atom": 0, "magnetic_order": "none"}, "notes_on_the_results": {"notes": ["The second strongest line, at 169 cm⁻¹, is 80% as strong as the strongest, so a small error could make them change places.", "The Born charges, as means over directions and each element's atoms, are 3.95 for Sc and −2.63 for Se. A line's dipole needn't follow from the mean Born charges, since their principal values run from 2.51 to 6.83 for Sc and from −3.91 to −1.58 for Se.", "The remaining notes are on the crystal's structure and ground state.", "At its size, the gap in r²SCAN is typically 20 to 40% too narrow, by our tests, and can be under half the real one."]}, "run_times": {"this_property": ["r²SCAN DFPT Γ-point phonons, permittivity and Born charges with their ground state (10 atoms, 4×4×4 k-mesh, 6×6×6 k-mesh for the density and further k-points of its own for the field's response): 92 s on 16 vCPUs (AMD EPYC)."]}}